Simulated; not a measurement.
{"formula": "NaBa4Sb3O12", "space_group": "Im-3m", "property": "point defect", "of": {"defect": "Mn on Sb's site"}, "method": {"name": "DD-RSH-CAM supercell at one k-point, with the atoms held where r²SCAN left them after a search in PBEsol, and corrected for its size", "program": "VASP 6.6.1, with our DFT code for the band gap and the permittivities, and pydefect 0.10.1 for the correction", "known_error": "Only four levels of V to Ni in semiconductors were checked, which were 0.5 eV from measured ones on average and up to 1.2."}, "notes": ["Only the nearest neighbours are listed, so longer bonds may be left out.", "In our tests on nine oxides of Zn, Cd or main-group metals, DD-RSH-CAM's gap was always wider than the measured one, by 0.7 eV on average. So this gap may be too wide, and levels may lie nearer one edge or both than is given.", "The remaining notes are on the crystal's structure and ground state.", "The gap in r²SCAN is typically 20 to 30% too narrow, by our tests."], "caution": "Some of these results are doubtful; see the notes after them.", "values": {"host_band_gap_eV": 5.06, "stable_charges": null, "transition_levels": [{"charges": "+1/0", "above_valence_band_eV": null, "below_conduction_band_eV": null}, {"charges": "0/-2", "above_valence_band_eV": null, "below_conduction_band_eV": null}]}, "structure": {"cell": {"a": 8.3}, "sites": [["Na", "2a", 0, 0, 0], ["Ba", "8c", 0.25, 0.25, 0.25], ["Sb", "6b", 0, 0.5, 0.5], ["O", "12d", 0.25, 0, 0.5], ["O", "12e", 0.2724, 0, 0]], "relaxed_in": "r²SCAN", "starting_structure": "a measured one from the Crystallography Open Database"}, "ground_state": {"method": "r²SCAN", "program": "our DFT code", "energy_above_hull_meV_per_atom": 0, "magnetic_order": "none"}, "notes_on_the_results": {"notes": ["Charges from +2 to −2 were calculated, in a supercell of 80 atoms whose images lie 11.7 Å apart. There, at one mean-value k-point, away from Γ, VASP relaxed 28 defect structures with PBEsol, and then, with r²SCAN, the best at each charge that the defect held. A relaxation stops, often at its first step in the second functional, once it is predicted to gain under 4 meV more in the first or 8 meV in the second, and that gain is counted. One that runs out of steps may have up to 50 meV left. The size correction (after Kumagai and Oba) uses a static permittivity of 23.", "VASP then ran DD-RSH-CAM on five of the defect's structures and on the perfect cell, with the atoms held. Those are the states that were stable in r²SCAN or might become so, with any other spin that lay lowest in PBEsol but that neither of the two could hold, and the hybrid hasn't tested any other charge. The valence-band top is the perfect cell's highest level, moved by r²SCAN's step from its k-point to the true top, and the gap of 5.1 eV is DD-RSH-CAM's by our DFT code. These values leave out spin–orbit coupling, which hardly changes the ground state's gap. DD-RSH-CAM's share of exact exchange falls from 100% at short range to 25% at long range, which is the inverse of the crystal's electronic permittivity, and is half way between at 0.3 Å.", "As the Fermi level rises through the gap, the defect's charge seems to go from +1 to 0, then −2. (+1/0) isn't settled, and came out 1.41 eV above the valence-band top and 3.65 eV below the conduction-band bottom. (0/−2) isn't settled, and came out 1.79 eV above the valence-band top and 3.27 eV below the conduction-band bottom. It takes more than one electron at once (negative U), and there the charge −1 lies 0.12 eV higher.", "Counting from the valence-band top, the study from r²SCAN's energies, in HSE06's gap of 3.6 eV, has (+2/+1) at 0.33 eV; (+1/0) at 1.04 eV; (0/−1) at 1.67 eV; (−1/−2) at 2.46 eV. That puts (+2/+1) 3.25 eV, (+1/0) 2.54 eV, (0/−1) 1.92 eV and (−1/−2) 1.13 eV below HSE06's conduction-band bottom.", "At a charge of +1, with one unpaired electron and 61% of the atoms' spin on one Mn, it has 4 O at 1.67 to 1.77 Å, where Sb had 6 O at 1.89 to 2.08 Å (of which 2 O are now 2.33 to 2.36 Å away), and lies 0.3 Å off the site. At a charge of 0, with two unpaired electrons and 73% of the atoms' spin on one Mn, it has 5 O at 1.73 to 2.24 Å, where Sb had 6 O at 1.89 to 2.08 Å (of which 1 O is now 2.37 Å away). At a charge of −2, with four unpaired electrons and 98% of the atoms' spin on one Mn, it has 6 O at 1.85 to 2.17 Å, where Sb had 6 O at 1.89 to 2.08 Å.", "At a charge of +1, DD-RSH-CAM leaves a force of 5.4 eV/Å, net of any in the perfect cell, on an atom, so that state might gain up to some tenths of an eV by relaxing.", "Where Mn has a partly filled d or f shell, its levels are less sure, since its structures and spins come from semilocal functionals, and a hybrid too can misplace such a shell. At a charge of +1 the host's own atoms have taken moments in the hybrid, which the runs without spin lack. That can make it far too stable, so these levels and energies can't be trusted."]}, "run_times": {"this_property": ["Our DFT code, r²SCAN DFPT permittivity and Born charges with their ground state (20 atoms, 4×4×4 k-mesh, further k-points of its own for the field's response): 15 s on 16 vCPUs (AMD EPYC).", "Our DFT code, RPA@r²SCAN dielectric matrix at one q-point with its ground state (20 atoms, 2 k-points, 1,193 empty bands, 150 eV screening cutoff): 39 s on 16 vCPUs (Intel Xeon).", "Our DFT code, DD-RSH-CAM single point (20 atoms, 32 k-points): 66 s on 16 vCPUs (Intel Xeon).", "Our DFT code, r²SCAN single point (20 atoms, 32 k-points): 13 s on 4 vCPUs (Intel Xeon).", "Our DFT code, HSE06 single point (20 atoms, 32 k-points): 36 s on 16 vCPUs (Intel Xeon).", "Our DFT code, r²SCAN single point with band energies (20 atoms, 4×4×4 k-mesh, bands at 4 k-points): 13 s on 4 vCPUs (Intel Xeon).", "Our DFT code, r²SCAN DFPT Γ-point phonons, permittivity and Born charges with their ground state (20 atoms, 4×4×4 k-mesh, further k-points of its own for the field's response): 60 s on 16 vCPUs (Intel Xeon).", "pydefect, finite-size charge corrections, 30 runs: 1 to 5 s each on 4 vCPUs, summing to 76 s.", "Its runs, timed or not, include those on the perfect crystal, and the semilocal search for the defect's structures."]}}